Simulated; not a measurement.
{"formula": "AgIn3As2S2", "space_group": "P-4m2", "property": "electric field gradients and quadrupole couplings", "method": {"name": "r²SCAN+rVV10", "program": "dft", "known_error": "In our tests on 74 crystals, 83 quadrupole couplings of various elements lay typically 10% from the measured ones, and within 25% four times in five, though small ones can be far off."}, "notes": ["The gradients are for atoms at rest. Vzz is the tensor's principal value of largest size. A coupling is the size of eQVzz/h, for the isotope's tabulated quadrupole moment Q (Stone, IAEA, INDC(NDS)-0833, 2021). A site's number counts its element's sites in the structure's order.", "Spin–orbit coupling is left out, which can move the gradients at and beside In. In our tests it moved some heavy elements' by next to nothing, and Bi's in Bi₂Se₃ by over half.", "The remaining notes are on the crystal's structure and ground state.", "r²SCAN+rVV10 puts Cu's and Ag's filled d levels too high, so such a compound's gap is typically 0.6 to 1.1 eV too narrow, and can close."], "structure": {"cell": {"a": 4.205, "c": 11.831}, "sites": [["Ag", "1a", 0, 0, 0], ["In", "1d", 0, 0, 0.5], ["In", "2f", 0.5, 0.5, 0.2386], ["As", "2g", 0, 0.5, 0.3689], ["S", "2g", 0, 0.5, 0.8788]], "relaxed_in": "r²SCAN+rVV10", "starting_structure": "a calculated one, made by putting other elements into a structure from the Materials Project or the Crystallography Open Database and relaxing it with the learned potential PET-OMat"}, "values": {"sites": {"Ag": {"Vzz_1e21_V_per_m2": -1.18, "asymmetry": 0.0}, "In1": {"Vzz_1e21_V_per_m2": -1.61, "asymmetry": 0.0, "isotope": "115In", "quadrupole_coupling_size_MHz": 30.1, "highest_NQR_line_MHz": 5.01}, "In2": {"Vzz_1e21_V_per_m2": -4.2, "asymmetry": 0.26, "isotope": "115In", "quadrupole_coupling_size_MHz": 78.5, "highest_NQR_line_MHz": 13.0}, "As": {"Vzz_1e21_V_per_m2": 1.81, "asymmetry": 0.36, "Vzz_axis": "along c", "isotope": "75As", "quadrupole_coupling_size_MHz": 13.6, "highest_NQR_line_MHz": 6.96}, "S": {"Vzz_1e21_V_per_m2": 7.99, "asymmetry": 0.77, "isotope": "33S", "quadrupole_coupling_size_MHz": 13.4, "highest_NQR_line_MHz": 7.34}}}, "ground_state": {"method": "r²SCAN+rVV10", "program": "dft", "energy_above_hull_meV_per_atom": 42, "magnetic_order": "none"}, "notes_on_the_results": {"notes": ["By Löwdin's projections, As's p orbital along the axis of Vzz holds 1.25 electrons, and the two across it 1.27 each on average. These counts move charge from anions to cations, so they compare only between sites with like neighbours, and to about 0.03 electron. In our tests an imbalance of under 0.2 electron followed the gradient poorly."]}, "run_times": {"this_property": ["r²SCAN+rVV10 single point with electric field gradients (8 atoms, 196 k-points): 15 s on 4 vCPUs (AMD EPYC).", "r²SCAN+rVV10 single point (8 atoms, 196 k-points): 17 s on 4 vCPUs (AMD EPYC).", "Together these used 2.1 vCPU-minutes."]}}